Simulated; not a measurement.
{"formula": "NiPd4Pt", "space_group": "P2/m", "property": "Bader charges", "method": {"name": "r²SCAN, with Bader's analysis of the density", "program": "our DFT code", "known_error": "In our tests on over 100 crystals, our DFT code's and VASP's mean charges of an element differed by 0.01 e in the median, and by about 0.3 e at most, in perchlorates, where our DFT code's match a calculation with all the electrons."}, "notes": ["Sites are numbered by element in the order of the structure's list, and are given only where an element's atoms differ by 0.05 e or more.", "A Bader charge is not an oxidation state: in a salt it's usually smaller, and in an alloy it also counts how the atoms share the space.", "Our own script averages the atoms' charges, and gives any maximum of the density on a bond between two like atoms of a non-metal or metalloid to those atoms.", "Electrons between the atoms, as in an electride, count as an atom's unless the density has a maximum there.", "The values leave out spin–orbit coupling.", "The remaining notes are on the crystal's structure and ground state.", "r²SCAN can give a metal moments that are too large, or that the real one lacks, and can choose the wrong order."], "values": {"mean_charges_e": {"Ni": 0.48, "Pd": -0.04, "Pt": -0.31}, "charges_of_unlike_sites_e": {"Pd1": -0.01, "Pd2": -0.08}, "mean_basin_volumes_Å3": {"Ni": 10.8, "Pd": 14.8, "Pt": 16.8}}, "structure": {"cell": {"a": 4.739, "b": 2.751, "c": 6.659, "beta": 90.49}, "sites": [["Ni", "1a", 0, 0, 0], ["Pd", "2m", 0.3318, 0, 0.6692], ["Pd", "2n", 0.1611, 0.5, 0.3235], ["Pt", "1e", 0.5, 0.5, 0]], "relaxed_in": "r²SCAN", "starting_structure": "a calculated one from the Alexandria database"}, "ground_state": {"method": "r²SCAN", "program": "our DFT code", "energy_above_hull_meV_per_atom": 26, "magnetic_order": "ferromagnetic"}, "run_times": {"this_property": ["Our DFT code, r²SCAN single point with Bader charges (6 atoms, 1,008 k-points, spin-polarised): 5.3 min on 16 vCPUs (AMD EPYC)."]}}